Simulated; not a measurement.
{"formula": "K2CaNpF8", "space_group": "I-4m2", "property": "Mössbauer parameters", "of": {"nucleus": "237Np"}, "method": {"name": "r²SCAN", "program": "dft", "known_error": "In our tests its isomer shifts missed 6 measured ones by 6 mm/s on average, of a range of 92."}, "notes": ["The parameters are for atoms at rest. They are calculated with harder PAW data than usual. Velocities are for the γ ray of 59.54 keV. They are calculated without the U, on the structure and in the magnetic order that r²SCAN+U gave. The coupling is eQVzz, for the ground level's tabulated quadrupole moment Q of +3886 mb (Stone, IAEA, INDC(NDS)-0833, 2021).", "The isomer shift is against NpAl₂, from the density at the nucleus by a straight line that is fitted to the measured shifts of 6 sites. So few sites, of which only one is in a metal, make the known error itself unsure. The one of Np(VI) was missed by 16 mm/s when it was left out of the fit. We haven't compared this nucleus's calculated couplings with measured ones.", "Spin–orbit coupling is left out, which can move the gradients at and beside Np. In our tests it moved some heavy elements' by next to nothing, and Bi's in Bi₂Se₃ by over half.", "The gradients are those of the magnetic state, whose order, uneven filling of the orbitals or slight distortion can give a site a gradient or an asymmetry that the structure's symmetry forbids.", "The remaining notes are on the crystal's structure and ground state.", "The ground state's moments on neptunium are the spins alone, without the orbital moments that spin–orbit coupling brings. The real moments on neptunium, and their order, may be quite different, or they may vanish.", "With spin–orbit coupling a gap in r²SCAN+U is usually too narrow, so it needn't be nearer the real one than the gap without.", "r²SCAN+U can choose the wrong magnetic order, or give one to a crystal that really has none."], "caution": "The crystal's structure or ground state is in some doubt; see the notes after the results.", "structure": {"cell": {"a": 5.834, "c": 10.975}, "sites": [["K", "2a", 0, 0, 0], ["K", "2c", 0, 0.5, 0.25], ["Ca", "2b", 0, 0, 0.5], ["Np", "2d", 0, 0.5, 0.75], ["F", "16j", 0.2115, 0.261, 0.6288]], "relaxed_in": "r²SCAN+U (U = 1 eV on Np)", "starting_structure": "a calculated one from the Alexandria database"}, "values": {"sites": {"Np": {"isomer_shift_mm_per_s": -4, "quadrupole_coupling_mm_per_s": null}}}, "ground_state": {"method": "r²SCAN+U", "program": "dft", "energy_above_hull_meV_per_atom": 28, "magnetic_order": "ferromagnetic", "kind_of_order_is_decided_in_this_method": false}, "notes_on_the_results": {"notes": ["At Np the calculation gives a quadrupole coupling eQVzz of −3.84 mm/s, from Vzz = −1.96 along c and η = 0, with Vzz in 10²¹ V/m².", "No quadrupole coupling is given as a value, since the f shell may be partly filled, and this calculation can't be relied on for which of its orbitals are filled.", "No hyperfine field is given, since at Np it usually comes mostly from the 5f electrons' orbital moment, which needs spin–orbit coupling.", "The remaining notes are on the crystal's structure and ground state.", "The magnetic order is undecided, since the lowest states are too close to rank with confidence.", "The electrons with a U may settle in several states, and this is the lowest that a search found in this cell."]}, "run_times": {"this_property": ["r²SCAN single point, 2 runs (12 atoms, spin-polarised): 35 s (75 k-points) and 61 s (200 k-points) on 4 vCPUs (Intel Xeon).", "r²SCAN single point with electric field gradients (12 atoms, 200 k-points, spin-polarised, 800 eV cutoff): 1.7 min on 4 vCPUs (Intel Xeon).", "Together these used 13 vCPU-minutes."]}}